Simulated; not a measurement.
{"series": "Mn through openings in monolayer 1H-WSe₂", "what_changes": "the opening", "about": "These values are gathered from the members' own records, and the series may have further members that aren't given here. A pair of members is compared in the methods that have both. The methods disagree on it if two put it in opposite orders, each by more than any stated margin, and it's otherwise too close to tell if one is within that margin. Signs are counted likewise. A percentage is null where the mean size is within the margin. Agreement between methods doesn't show that they're right.", "quantities": [{"quantity": "the barrier for one neutral atom to pass through, from where it lands on the upper face (0 where it falls into the opening; a low one can hide a deep trap, as it leaves out the energy to get away), in eV", "methods_and_checks": ["Plane-wave PAW DFT in our DFT code, on a neutral, free-standing sheet. r²SCAN+rVV10 (in TaS₂ and NbS₂, rev-vdW-DF2) relaxed the minima and paths, which the learned potential PET-MAD-S 1.6 proposed, and the other functionals are single points at its structures. The barriers are unchecked, as we found no measured one for a metal's passage through a known opening. Against related measurements, mostly on supported sheets or bulk crystals, r²SCAN+rVV10 missed two of our marks. Taking a top under the free atom's energy plus 0.3 eV as passable, it gave 4 of 5 reported outcomes (3 of them inferred with DFT's help), but not the only one that was blocked, Au at bilayer silica. For K on graphene it gave a binding 46% (0.46 eV) stronger, and a height just over 7% lower, than those on graphite, against marks of 25% and 7%. It met our marks on 6 bond lengths in graphene's holes (1.2% off on average; 4 are EXAFS fits of N-doped carbon powders) and on adatoms' sites and magnetism (5 of 6 right, but not Co's site). The search can miss a lower path or minimum. A second one, with other random starts and twice the effort, moved 5 of 58 random cases' barriers by over 0.1 eV: one down by 0.4 eV (53%), and four up by 8 to 14%. Another learned potential led DFT to a barrier over 0.1 eV lower in 2 of 27 (by 4 to 5%), and to such a deeper minimum in 1 of 28 (by 7% of its binding). Cells about twice as large moved 10 barriers by 0.05 eV on average (1.5% of their mean, but 45% of the smallest), and their binding energies by up to 7%, though the cases that depend most on the k-mesh weren't among them. In 4 cases VASP, on the same structures, differed by up to 0.02 eV in the barrier (at most 8%) and up to 0.13 eV in the binding energy (29% of that one)."], "members": [{"member": "O in place of one Se of the upper face", "note": "In r²SCAN+rVV10 the cell's moment is 5 μB at the upper landing and 3 at the top, so the barrier assumes that the spin changes freely on the way.", "r²SCAN+rVV10": 1.98, "HSE06+rVV10": 2.63, "rev-vdW-DF2": 1.33, "RPBE": 1.72}, {"member": "no defect", "note": "In r²SCAN+rVV10 the cell's moment is 5 μB at the upper landing and 3 at the top, so the barrier assumes that the spin changes freely on the way.", "r²SCAN+rVV10": 1.02, "HSE06+rVV10": 1.43, "rev-vdW-DF2": 0.56, "RPBE": 0.72}, {"member": "one Se vacancy in the upper face", "note": "In r²SCAN+rVV10 the cell's moment is 3 μB at the upper landing and 1 at the top, so the barrier assumes that the spin changes freely on the way.", "r²SCAN+rVV10": 3.63, "HSE06+rVV10": 4.48, "rev-vdW-DF2": 2.79, "RPBE": 3.2}, {"member": "one W vacancy", "note": "A negative barrier means that those single points put the top's structure under the landing's, so that they show no barrier at that structure. In r²SCAN+rVV10 the opening holds the atom 7.0 eV more tightly than the perfect sheet does, so getting away costs more than passing.", "r²SCAN+rVV10": -0.01, "HSE06+rVV10": 0.05, "rev-vdW-DF2": -0.15, "RPBE": -0.13}, {"member": "two Se vacancies, one in each face and as close as they can be", "note": "In r²SCAN+rVV10 the cell's moment is 3 μB at the upper landing and 1 at the top, so the barrier assumes that the spin changes freely on the way.", "r²SCAN+rVV10": 2.77, "HSE06+rVV10": 3.34, "rev-vdW-DF2": 2.09, "RPBE": 2.48}, {"member": "two neighbouring Se vacancies in the upper face", "r²SCAN+rVV10": 3.23, "HSE06+rVV10": 3.59, "rev-vdW-DF2": 2.93, "RPBE": 2.97}, {"member": "a vacancy of one W and three of its Se neighbours (cut from the upper face)", "note": "In r²SCAN+rVV10 the opening holds the atom 3.7 eV more tightly than the perfect sheet does, so getting away costs more than passing.", "r²SCAN+rVV10": 0.07, "HSE06+rVV10": 0.05, "rev-vdW-DF2": 0.14, "RPBE": 0.12}, {"member": "two neighbouring empty Se columns", "note": "In r²SCAN+rVV10 the cell's moment is 3 μB at the upper landing and 1 at the top, so the barrier assumes that the spin changes freely on the way. In r²SCAN+rVV10 the opening holds the atom 2.7 eV more tightly than the perfect sheet does, so getting away costs more than passing.", "r²SCAN+rVV10": 1.31, "HSE06+rVV10": 1.55, "rev-vdW-DF2": 1.02, "RPBE": 1.34}, {"member": "a vacancy of one W and all its six Se neighbours", "note": "From above the atom relaxes as far as it does from below, so no barrier was found on the way in. What holds it back is the depth of its minimum. In r²SCAN+rVV10 the opening holds the atom 4.7 eV more tightly than the perfect sheet does, so getting away costs more than passing. ", "r²SCAN+rVV10": 0.0}], "agreement": {"margin": 0.1, "all methods": {"on_each_member's_sign": {"agree": 6, "disagree": 0, "too_close_to_tell": 2}, "on_each_pair's_order": {"agree": 26, "disagree": 1, "too_close_to_tell": 1}}, "HSE06+rVV10 against r²SCAN+rVV10": {"on_each_member's_sign": {"agree": 6, "disagree": 0, "too_close_to_tell": 2}, "on_each_pair's_order": {"agree": 27, "disagree": 0, "too_close_to_tell": 1}, "mean_difference": 0.39, "mean_absolute_difference_as_percent_of_the_mean_size": 22.5, "mean_absolute_difference_in_changes_between_members_as_percent_of_their_mean_size": 21.4}, "rev-vdW-DF2 against r²SCAN+rVV10": {"on_each_member's_sign": {"agree": 6, "disagree": 0, "too_close_to_tell": 2}, "on_each_pair's_order": {"agree": 26, "disagree": 1, "too_close_to_tell": 1}, "mean_difference": -0.411, "mean_absolute_difference_as_percent_of_the_mean_size": 24.5, "mean_absolute_difference_in_changes_between_members_as_percent_of_their_mean_size": 21.8}, "RPBE against r²SCAN+rVV10": {"on_each_member's_sign": {"agree": 6, "disagree": 0, "too_close_to_tell": 2}, "on_each_pair's_order": {"agree": 27, "disagree": 0, "too_close_to_tell": 1}, "mean_difference": -0.197, "mean_absolute_difference_as_percent_of_the_mean_size": 12.4, "mean_absolute_difference_in_changes_between_members_as_percent_of_their_mean_size": 11.7}}}, {"quantity": "the atom's binding energy in the deepest minimum that was found at the opening with the sheet's atoms in their places, from the free atom (positive where it binds), in eV", "methods_and_checks": ["Plane-wave PAW DFT in our DFT code, on a neutral, free-standing sheet. r²SCAN+rVV10 (in TaS₂ and NbS₂, rev-vdW-DF2) relaxed the minima and paths, which the learned potential PET-MAD-S 1.6 proposed, and the other functionals are single points at its structures. The barriers are unchecked, as we found no measured one for a metal's passage through a known opening. Against related measurements, mostly on supported sheets or bulk crystals, r²SCAN+rVV10 missed two of our marks. Taking a top under the free atom's energy plus 0.3 eV as passable, it gave 4 of 5 reported outcomes (3 of them inferred with DFT's help), but not the only one that was blocked, Au at bilayer silica. For K on graphene it gave a binding 46% (0.46 eV) stronger, and a height just over 7% lower, than those on graphite, against marks of 25% and 7%. It met our marks on 6 bond lengths in graphene's holes (1.2% off on average; 4 are EXAFS fits of N-doped carbon powders) and on adatoms' sites and magnetism (5 of 6 right, but not Co's site). The search can miss a lower path or minimum. A second one, with other random starts and twice the effort, moved 5 of 58 random cases' barriers by over 0.1 eV: one down by 0.4 eV (53%), and four up by 8 to 14%. Another learned potential led DFT to a barrier over 0.1 eV lower in 2 of 27 (by 4 to 5%), and to such a deeper minimum in 1 of 28 (by 7% of its binding). Cells about twice as large moved 10 barriers by 0.05 eV on average (1.5% of their mean, but 45% of the smallest), and their binding energies by up to 7%, though the cases that depend most on the k-mesh weren't among them. In 4 cases VASP, on the same structures, differed by up to 0.02 eV in the barrier (at most 8%) and up to 0.13 eV in the binding energy (29% of that one)."], "members": [{"member": "O in place of one Se of the upper face", "r²SCAN+rVV10": 1.13, "HSE06+rVV10": 0.91, "rev-vdW-DF2": 0.99, "RPBE": 0.43}, {"member": "no defect", "r²SCAN+rVV10": 0.51, "HSE06+rVV10": 0.27, "rev-vdW-DF2": 0.36, "RPBE": -0.09}, {"member": "one Se vacancy in the upper face", "r²SCAN+rVV10": 3.31, "HSE06+rVV10": 3.01, "rev-vdW-DF2": 3.26, "RPBE": 2.66}, {"member": "one W vacancy", "r²SCAN+rVV10": 7.52, "HSE06+rVV10": 6.92, "rev-vdW-DF2": 7.95, "RPBE": 7.12}, {"member": "two Se vacancies, one in each face and as close as they can be", "r²SCAN+rVV10": 2.77, "HSE06+rVV10": 2.43, "rev-vdW-DF2": 2.8, "RPBE": 2.22}, {"member": "two neighbouring Se vacancies in the upper face", "r²SCAN+rVV10": 3.38, "HSE06+rVV10": 3.05, "rev-vdW-DF2": 3.36, "RPBE": 2.76}, {"member": "a vacancy of one W and three of its Se neighbours (cut from the upper face)", "r²SCAN+rVV10": 4.19, "HSE06+rVV10": 3.69, "rev-vdW-DF2": 4.34, "RPBE": 3.85}, {"member": "two neighbouring empty Se columns", "r²SCAN+rVV10": 3.24, "HSE06+rVV10": 3.08, "rev-vdW-DF2": 2.91, "RPBE": 2.35}, {"member": "a vacancy of one W and all its six Se neighbours", "r²SCAN+rVV10": 5.2, "HSE06+rVV10": 5.01, "rev-vdW-DF2": 4.93, "RPBE": 4.61}], "agreement": {"margin": 0.1, "all methods": {"on_each_member's_sign": {"agree": 8, "disagree": 0, "too_close_to_tell": 1}, "on_each_pair's_order": {"agree": 33, "disagree": 0, "too_close_to_tell": 3}}, "HSE06+rVV10 against r²SCAN+rVV10": {"on_each_member's_sign": {"agree": 9, "disagree": 0}, "on_each_pair's_order": {"agree": 33, "disagree": 0, "too_close_to_tell": 3}, "mean_difference": -0.32, "mean_absolute_difference_as_percent_of_the_mean_size": 9.2, "mean_absolute_difference_in_changes_between_members_as_percent_of_their_mean_size": 7.0}, "rev-vdW-DF2 against r²SCAN+rVV10": {"on_each_member's_sign": {"agree": 9, "disagree": 0}, "on_each_pair's_order": {"agree": 34, "disagree": 0, "too_close_to_tell": 2}, "mean_difference": -0.0389, "mean_absolute_difference_as_percent_of_the_mean_size": 5.0, "mean_absolute_difference_in_changes_between_members_as_percent_of_their_mean_size": 11.1}, "RPBE against r²SCAN+rVV10": {"on_each_member's_sign": {"agree": 8, "disagree": 0, "too_close_to_tell": 1}, "on_each_pair's_order": {"agree": 34, "disagree": 0, "too_close_to_tell": 2}, "mean_difference": -0.593, "mean_absolute_difference_as_percent_of_the_mean_size": 17.1, "mean_absolute_difference_in_changes_between_members_as_percent_of_their_mean_size": 7.7}}}]}